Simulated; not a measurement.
{"reaction": "[Hg(C₃H₃O₄)(OH)(H₂O)₂] + C₃H₂O₄²⁻ ⇌ [Hg(C₃H₂O₄)₂(H₂O)₂]²⁻ + H₂O", "what": "Binding of C₃H₂O₄²⁻, to give Hg(II) with 2 × malonate, at a net charge of −2", "ligand": {"name": "malonate", "as_a_neutral_molecule": "C₃H₄O₄", "SMILES_without_its_movable_protons,_and_with_its_donors_numbered": "[O-:1]C(=[O:2])CC([O-:3])=[O:4]"}, "about": "An equilibrium in water at 25 °C and infinite dilution, of the sort that decides what wet etches, cleans and polishes dissolve and keep in solution. A complex here has one central atom, and is given in its lowest form found, with whatever number of bound waters that has. Ions and ligands are crossed to fill series, so many of these species would really precipitate, polymerise or react further, or form too slowly to be seen, and none of that is considered.", "series": ["Binding of C₃H₂O₄²⁻, to give M(II) with 2 × malonate, at a net charge of −2", "Binding of L, with a charge of −2, to give Hg(II) with 2 × L, at a net charge of −2", "Binding of C₃H₂O₄²⁻, to give Hg(II) with n × malonate, at a net charge of +2 − 2n"], "method": {"solvent": "There are two models of the water, both inside a continuum. The fuller one gives each solute 12 explicit outer waters, beyond any that are bound to its centre. The other has no outer waters. The continuum has no hydrogen bonds, and hydrates small or highly charged ions too weakly, so without outer waters a reaction that neutralises charge is often too favourable by many powers of ten.", "structures": "The learned potential OrbMol-v2, with a cheap continuum and corrections from DFT, searched the number of bound waters, the donors, the protons' places, the shape and the conformation. The lowest forms were then relaxed in B3LYP-D4 by PySCF, in C-PCM water with SMD's radii, with def2-SVP on H to F, def2-TZVP on heavier atoms (less the main groups' f functions), and diffuse functions on N, chalcogens and halogens. They were ranked by their free energy in ωB97M-V, the main method, less 8 kJ/mol for each bound water, which is our estimate of its gain from outer waters. The lowest was given outer waters, as were any close second and any likely form with one or two more bound waters, which may last only among outer ones. The lowest of those was then taken, by that method and the potential's vibrations, or by DFT's own where those were in doubt. It's used in every method. The model with no outer waters uses the form from which that cluster was begun, which needn't be its own lowest. Except under its clusters, a species is described below as it is with no outer waters.", "outer_waters": "The learned potential searched about 250 arrangements of the outer waters on that form, and B3LYP-D4 relaxed the whole of the likeliest cluster in which the solute keeps its protons and ligands. Its vibrations are from one-sided differences of DFT's forces, less the potential's estimate of their anharmonic error. A solute X has the chemical potential of X(H₂O)₁₂, less that of (H₂O)₁₂ at a twelfth of the liquid's concentration. One minimum so stands for the liquid's many arrangements. Bound waters may come off as it relaxes, which leaves more than 12 outer ones, and those further ones are subtracted at water's own chemical potential. The solute's conformation isn't searched again among the waters, so it may keep an inner hydrogen bond that they would really open. A free ligand, or an ion with only water's ligands, usually has the mean of two or three independent searches. Any CCSD(T) value with outer waters is ωB97M-V's, plus what CCSD(T) changes in the reaction without them, in which each proton is for this counted as H₃O⁺ less H₂O. There is none if a species has another form among the waters.", "free_energies": "All methods share the terms for nuclear motion: a rigid rotor with B3LYP-D4's unscaled harmonic vibrations, from differences of its forces, with Grimme's free-rotor entropy for modes under about 100 cm⁻¹. Small imaginary wavenumbers, which waters' nearly free turns often give, count as real. The terms include the spin's multiplicity and the symmetry number, which for a complex and its clusters is that of its donors on the nearest ideal polyhedron, halved if it's chiral and its ligand isn't. A linear complex has the whole molecule's, if that is larger. Other forms, conformers and orbital degeneracy aren't counted. Solutes are at 1 mol/L, and water is the pure liquid.", "energies": "Final energies are single points by PySCF, in the def2-TZVPD basis with density fitting, in SMD's continuum of water at 25 °C, with SMD18's radii for Br and I and at least 2 Å for each metal. Elements past Kr have def2's scalar-relativistic core potentials, and there is no other relativity, no spin–orbit coupling and no counterpoise correction. The second continuum is C-PCM, with 1.2 times the van der Waals radii (1.32 Å for H, and at least 2.4 Å for metals) and no surface tensions. The values in a vacuum are on the same structures. There most ions with two or more negative charges don't bind their last electrons, which only the basis holds in. CCSD(T) is a composite estimate of its basis limit in a vacuum, with ωB97M-V's solvation energy added: Hartree–Fock in quadruple zeta, MP2's correlation extrapolated from triple and quadruple zeta (both by PySCF), and Psi4's DLPNO-CCSD(T) less its local MP2 in triple zeta, with its normal cut-offs, but for a tight one on pairs and looser ones on triples. The bases are jun-cc-pV(n+d)Z for H, B to F and Al to Cl, cc-pwCVnZ for the d block, and aug-cc-pwCVnZ less its highest diffuse shell for the heavier p block, with core potentials from Cu on. The d block's outer cores and the heavier p block's d shells are correlated, and other cores are frozen. On 14 small reactions of ours, the local approximation was 0.014 eV (0.6% of their mean size) from canonical CCSD(T) on average, and at most 0.04 eV (3%), and bound every complex a little too weakly.", "water": "With outer waters, a water molecule's chemical potential is the step from (H₂O)₁₂ to (H₂O)₁₃, by the means of about 16 searches of each. Without them, it's that of one molecule in the continuum, at 55.34 mol/L.", "properties": "Charges, spins and Wiberg's bond orders are of ωB97M-V's orbitals in SMD, in intrinsic atomic orbitals that are built on the free atoms' Hartree–Fock orbitals. The frontier levels are that calculation's too, where the lowest empty one is often a diffuse state, and the dipole is about the centre of mass.", "tests": "Of 464 species that were searched again with twice the starts, 13 came out over 14 kJ/mol lower with outer waters, which is 2.5 powers of ten in a constant, and 13 as much higher. The largest fall was 25 kJ/mol. Of 925 searches of outer waters on ions that had several, 1 ended over 25 kJ/mol above their middle one, or the lower of two. Such a stray is left out, but wouldn't be noticed in a complex with a ligand, which nearly always has only one. In 189 reactions with no outer waters, ωB97M-V/def2-QZVPPD was 2.9 kJ/mol from the main method on average (4.2% of their free energies' mean size). In 189 reactions with no outer waters, ωB97M-V by Psi4 was 0.9 kJ/mol from the main method on average (1.3% of their free energies' mean size).", "runs": "The runs below include those on rival forms, whose warnings needn't apply to the forms that are used."}, "results": [{"model": "with 12 outer waters", "equation": "[Hg(C₃H₃O₄)(OH)(H₂O)₂] + C₃H₂O₄²⁻ ⇌ [Hg(C₃H₂O₄)₂(H₂O)₂]²⁻ + H₂O", "known_error": "Against 553 binding constants that were measured, or follow from measured constants, ωB97M-V's values with 12 outer waters were 2.5 powers of ten off on average (50% of their mean size), with a mean error of +1.8. The other methods' average misses were: PBE0-D3(BJ) 3.3, r²SCAN-D4 2.9, CCSD(T) 2.5 (on 131). Between like-charged cases that differ only in the ion or the ligand, the 2741 changes were off by 67% of their measured mean size, and 92% of the 1754 of a power of ten or more had the right sign. Within one oxidation state, the 2708 changes were off by 67% of their measured mean size, and 92% of the 1736 of a power of ten or more had the right sign. The check of ωB97M-V, whose marks were 2 powers of ten, 50% and 85%, was missed. For the 172 with a ligand that we class, like this one, as binding by two donors, the mean error was +2.3, with a standard deviation of 1.8. For the 9 with this case's charges, the mean error was +1.2, with a standard deviation of 2.5. For the 16 with this ion, the mean error was +0.4, with a standard deviation of 3.3. For the 6 with this ligand, the mean error was +1.2, with a standard deviation of 2.1.", "scatter": "Independent searches of one solute's outer waters scatter by about 6 kJ/mol, which here is a standard deviation of about 1.5 in the value.", "log₁₀ K of binding": {"ωB97M-V": 2.6, "PBE0-D3(BJ)": 0.8, "r²SCAN-D4": 0.7}, "agreement": "The 3 methods agree in sign, and span 1.9, or 73% of ωB97M-V's value. They share the structures and the model of the water, whose errors aren't in that spread."}, {"model": "with no outer waters", "equation": "[Hg(C₃H₃O₄)(OH)(H₂O)₂] + C₃H₂O₄²⁻ ⇌ [Hg(C₃H₂O₄)₂(H₂O)]²⁻ + 2 H₂O", "known_error": "Against 553 binding constants that were measured, or follow from measured constants, ωB97M-V's values with no outer waters were 9.3 powers of ten off on average (185% of their mean size), with a mean error of +9.3. The other methods' average misses were: PBE0-D3(BJ) 10.0, r²SCAN-D4 10.1, LC-ωPBE-D3(BJ) 10.4, CCSD(T) 9.1 (on 188). Between like-charged cases that differ only in the ion or the ligand, the 2741 changes were off by 121% of their measured mean size, and 93% of the 1754 of a power of ten or more had the right sign. Within one oxidation state, the 2708 changes were off by 120% of their measured mean size, and 93% of the 1736 of a power of ten or more had the right sign. The check of ωB97M-V, whose marks were 2 powers of ten, 50% and 85%, was missed. For the 172 with a ligand that we class, like this one, as binding by two donors, the mean error was +9.8, with a standard deviation of 4.6. For the 9 with this case's charges, the mean error was +9.2, with a standard deviation of 4.6. For the 16 with this ion, the mean error was +5.6, with a standard deviation of 5.1. For the 6 with this ligand, the mean error was +11.8, with a standard deviation of 3.9.", "log₁₀ K of binding": {"ωB97M-V": 8.1, "PBE0-D3(BJ)": 7.7, "r²SCAN-D4": 8.4, "LC-ωPBE-D3(BJ)": 8.2, "CCSD(T)": 7.2}, "agreement": "The 5 methods agree in sign, and span 1.2, or 15% of ωB97M-V's value. They share the structures and the model of the water, whose errors aren't in that spread.", "in_another_continuum": {"ωB97M-V in C-PCM": 11.6}}], "free_energy's_parts_kJ_per_mol": {"ωB97M-V energy in a vacuum": -309.4, "ωB97M-V SMD solvation": 262.8, "B3LYP-D4 nuclear motion, with spin and symmetry": 0.7, "total with no outer waters": -46.0, "ωB97M-V change to the model with outer waters": 31.2, "total with 12 outer waters": -14.8}, "species": [{"species": "[Hg(C₃H₃O₄)(OH)(H₂O)₂]", "spin": "singlet", "coordination_number": 4, "shape": "distorted seesaw", "opposite_each_other": ["OH and carboxyl O of C₃H₃O₄"], "bonds_to_the_centre": [{"donor": "carboxyl O of C₃H₃O₄", "B3LYP-D4_lengths_Å": [2.074], "ωB97M-V_bond_orders": [0.32]}, {"donor": "OH", "B3LYP-D4_lengths_Å": [2.016], "ωB97M-V_bond_orders": [0.47]}, {"donor": "H₂O", "B3LYP-D4_lengths_Å": [2.718, 2.815], "ωB97M-V_bond_orders": ["under 0.03", "under 0.03"]}], "ωB97M-V_charges_e": {"Hg": 1.36, "C₃H₃O₄": -0.7, "OH": -0.65, "H₂O, on average": -0.01}, "the_ligands'_movable_protons_are_on": {"carboxyl O": 1}, "most_positive_proton": {"on": "O", "ωB97M-V_charge_e": 0.434, "B3LYP-D4_bond_length_Å": 0.977}, "ωB97M-V_levels_eV": {"highest filled": -10.533, "lowest empty": 0.295}, "ωB97M-V_dipole_D": 8.65, "ωB97M-V_SMD_solvation_energy_kJ_per_mol": -120.5, "CCSD_T1_diagnostic": 0.0161, "B3LYP-D4_zero_point_energy_kJ_per_mol": 328.3, "symmetry_number": 1, "searched": {"relaxations by the learned potential": 220, "constitutions ranked by DFT": 27, "forms that DFT began to relax": 9}, "other_forms": [{"form": "[Hg(C₃H₃O₄)(OH)(H₂O)]", "spin": "singlet", "shape": "T-shaped", "donors": {"carboxyl O of C₃H₃O₄": 1, "H₂O": 1, "OH": 1}, "the_ligands'_movable_protons_are_on": {"carboxyl O": 1}, "free_energy_above_it_with_no_outer_waters_kJ_per_mol": {"ωB97M-V": -7.1, "PBE0-D3(BJ)": -9.6, "r²SCAN-D4": -5.8, "LC-ωPBE-D3(BJ)": -10.4}}, {"form": "[Hg(C₃H₃O₄)(OH)]", "spin": "singlet", "shape": "linear", "donors": {"carboxyl O of C₃H₃O₄": 1, "OH": 1}, "the_ligands'_movable_protons_are_on": {"carboxyl O": 1}, "free_energy_above_it_with_no_outer_waters_kJ_per_mol": {"ωB97M-V": -13.7, "PBE0-D3(BJ)": -18.5, "r²SCAN-D4": -10.2, "LC-ωPBE-D3(BJ)": -21.2}}], "forms_compared_with_outer_waters": {"about": "Each is from its own search, and as DFT left it. Their free energies are by ωB97M-V and the learned potential's vibrations, and are unsure by about 10 kJ/mol. ", "forms": [{"form": "[Hg(C₃H₃O₄)(OH)(H₂O)₂]", "spin": "singlet", "shape": "seesaw", "donors": {"carboxyl O of C₃H₃O₄": 1, "OH": 1, "H₂O": 2}, "the_ligands'_movable_protons_are_on": {"carboxyl O": 1}, "free_energy_kJ_per_mol": 0}, {"form": "[Hg(C₃H₃O₄)(OH)(H₂O)₃]", "spin": "singlet", "shape": "square pyramidal", "donors": {"carboxyl O of C₃H₃O₄": 1, "OH": 1, "H₂O": 3}, "the_ligands'_movable_protons_are_on": {"carboxyl O": 1}, "free_energy_kJ_per_mol": 19}]}, "its_clusters_with_outer_waters": [{"hydrogen_bonds_given_to_the_outer_waters": 5, "hydrogen_bonds_taken_from_them": 5, "ωB97M-V_charge_on_them_e": 0.05, "B3LYP-D4_bonds_to_the_centre_Å": {"carboxyl O of C₃H₃O₄": [2.072], "OH": [2.033], "H₂O": [2.701, 2.747]}, "ωB97M-V_chemical_potential_less_that_with_no_outer_waters_kJ_per_mol": 0.9}]}, {"species": "C₃H₂O₄²⁻", "spin": "singlet", "ωB97M-V_most_negative_donor's_charge_e": -0.79, "ωB97M-V_levels_eV": {"highest filled": -9.178, "lowest empty": 1.145}, "ωB97M-V_dipole_D": 4.65, "ωB97M-V_SMD_solvation_energy_kJ_per_mol": -908.0, "CCSD_T1_diagnostic": 0.0183, "B3LYP-D4_zero_point_energy_kJ_per_mol": 134.9, "symmetry_number": 1, "searched": {"relaxations by the learned potential": 176, "constitutions ranked by DFT": 1, "forms that DFT began to relax": 2}, "its_clusters_with_outer_waters": [{"hydrogen_bonds_given_to_the_outer_waters": 0, "hydrogen_bonds_taken_from_them": 9, "ωB97M-V_charge_on_them_e": -0.65, "ωB97M-V_chemical_potential_less_that_with_no_outer_waters_kJ_per_mol": -29.5}, {"hydrogen_bonds_given_to_the_outer_waters": 0, "hydrogen_bonds_taken_from_them": 9, "ωB97M-V_charge_on_them_e": -0.65, "ωB97M-V_chemical_potential_less_that_with_no_outer_waters_kJ_per_mol": -34.2}, {"hydrogen_bonds_given_to_the_outer_waters": 0, "hydrogen_bonds_taken_from_them": 9, "ωB97M-V_charge_on_them_e": -0.63, "ωB97M-V_chemical_potential_less_that_with_no_outer_waters_kJ_per_mol": -34.3}]}, {"species": "[Hg(C₃H₂O₄)₂(H₂O)]²⁻", "spin": "singlet", "coordination_number": 4, "shape": "distorted seesaw", "opposite_each_other": ["carboxyl O of C₃H₂O₄ and carboxyl O of C₃H₂O₄"], "bonds_to_the_centre": [{"donor": "carboxyl O of C₃H₂O₄", "B3LYP-D4_lengths_Å": [2.11, 2.126, 2.409], "ωB97M-V_bond_orders": [0.32, 0.29, 0.09]}, {"donor": "H₂O", "B3LYP-D4_lengths_Å": [2.62], "ωB97M-V_bond_orders": [0.05]}], "ωB97M-V_charges_e": {"Hg": 1.42, "C₃H₂O₄, on average": -1.69, "H₂O": -0.04}, "most_positive_proton": {"on": "O", "ωB97M-V_charge_e": 0.412, "B3LYP-D4_bond_length_Å": 0.969}, "ωB97M-V_levels_eV": {"highest filled": -9.653, "lowest empty": 0.333}, "ωB97M-V_dipole_D": 7.95, "ωB97M-V_SMD_solvation_energy_kJ_per_mol": -704.1, "CCSD_T1_diagnostic": 0.018, "B3LYP-D4_zero_point_energy_kJ_per_mol": 344.0, "symmetry_number": 0.5, "searched": {"relaxations by the learned potential": 308, "constitutions ranked by DFT": 32, "forms that DFT began to relax": 9}, "other_forms": [{"form": "[Hg(C₃H₂O₄)₂(H₂O)₂]²⁻", "spin": "singlet", "shape": "trigonal bipyramidal", "donors": {"carboxyl O of C₃H₂O₄": 3, "H₂O": 2}, "free_energy_above_it_with_no_outer_waters_kJ_per_mol": {"ωB97M-V": 12.9, "PBE0-D3(BJ)": 13.9, "r²SCAN-D4": 10.4, "LC-ωPBE-D3(BJ)": 17.3}}, {"form": "[Hg(C₃H₂O₄)₂]²⁻", "spin": "singlet", "shape": "tetrahedral", "donors": {"carboxyl O of C₃H₂O₄": 4}, "free_energy_above_it_with_no_outer_waters_kJ_per_mol": {"ωB97M-V": 1.4, "PBE0-D3(BJ)": 2.7, "r²SCAN-D4": 6.8, "LC-ωPBE-D3(BJ)": -2.9}}], "B3LYP-D4_harmonic_wavenumbers_cm⁻¹": "7 17 27 35 49 61 67 94 96 102 119 132 140 183 194 220 255 304 313 412 417 458 473 500 584 591 613 653 706 716 801 831 832 916 940 956 964 982 985 1147 1166 1261 1283 1308 1329 1403 1410 1412 1434 1574 1588 1595 1633 1638 3065 3079 3142 3165 3318 3815", "B3LYP-D4_atoms_Å": "Hg 0.000 0.000 0.000; O 0.057 -2.966 -0.041; C -0.872 -2.623 -0.781; O -1.068 -1.395 -1.169; C -1.927 -3.600 -1.241; C -3.141 -3.620 -0.281; O -4.045 -4.447 -0.552; O -3.155 -2.824 0.702; H -2.297 -3.332 -2.242; H -1.509 -4.615 -1.285; O 1.506 0.991 1.128; C 1.328 2.141 1.712; O 2.266 2.713 2.277; C -0.061 2.768 1.707; C -0.569 3.160 0.306; O -0.745 2.226 -0.545; O -0.801 4.365 0.077; H -0.769 2.032 2.122; H -0.047 3.653 2.351; O -1.855 -0.653 1.732; H -2.274 -1.462 1.340; H -1.419 -0.960 2.541", "forms_compared_with_outer_waters": {"about": "Each is from its own search, and as DFT left it. Their free energies are by ωB97M-V and the learned potential's vibrations, and are unsure by about 10 kJ/mol. ", "forms": [{"form": "[Hg(C₃H₂O₄)₂(H₂O)₂]²⁻", "spin": "singlet", "shape": "trigonal bipyramidal", "donors": {"carboxyl O of C₃H₂O₄": 3, "H₂O": 2}, "free_energy_kJ_per_mol": 0}, {"form": "[Hg(C₃H₂O₄)₂(H₂O)₂]²⁻", "spin": "singlet", "shape": "square pyramidal", "donors": {"carboxyl O of C₃H₂O₄": 3, "H₂O": 2}, "free_energy_kJ_per_mol": 5}]}, "its_clusters_with_outer_waters": [{"its_form_in_this_cluster": {"form": "[Hg(C₃H₂O₄)₂(H₂O)₂]²⁻", "spin": "singlet", "shape": "trigonal bipyramidal", "donors": {"carboxyl O of C₃H₂O₄": 3, "H₂O": 2}}, "hydrogen_bonds_given_to_the_outer_waters": 3, "hydrogen_bonds_taken_from_them": 10, "ωB97M-V_charge_on_them_e": -0.46, "B3LYP-D4_bonds_to_the_centre_Å": {"carboxyl O of C₃H₂O₄": [2.207, 2.302, 2.308], "H₂O": [2.486, 2.576]}, "ωB97M-V_chemical_potential_less_that_with_no_outer_waters_kJ_per_mol": -18.6}], "the_first_cluster's_B3LYP-D4_atoms_Å": "Hg 0.000 0.000 0.000; O 0.919 -2.596 0.821; C -0.103 -2.866 0.159; O -0.705 -2.008 -0.586; C -0.767 -4.225 0.248; C -1.994 -4.193 1.175; O -2.784 -5.176 1.098; O -2.139 -3.231 1.977; H -1.086 -4.561 -0.748; H -0.065 -4.967 0.655; O 1.535 0.876 1.474; C 1.407 1.982 2.096; O 2.320 2.470 2.801; C 0.076 2.726 1.991; C -0.264 3.118 0.556; O -0.648 2.201 -0.249; O -0.164 4.318 0.213; H -0.707 2.046 2.358; H 0.108 3.621 2.619; O -1.753 -0.417 1.840; H -1.882 -1.392 1.827; H -1.259 -0.250 2.678; O 3.966 -0.309 1.088; H 4.525 0.297 1.622; H 3.060 0.034 1.273; O 0.913 5.041 -2.236; H 0.523 4.815 -1.358; H 1.864 5.126 -2.069; O -4.925 -5.197 2.791; H -5.396 -6.015 2.571; H -4.145 -5.184 2.179; O 2.226 4.956 3.907; H 3.154 5.220 4.000; H 2.258 4.043 3.524; O -0.227 -0.231 4.158; H -0.016 -1.191 4.042; H -0.754 -0.187 4.970; O -2.451 -7.200 -0.696; H -3.135 -7.843 -0.458; H -2.563 -6.462 -0.043; O 1.267 0.200 -2.129; H 2.222 0.345 -1.911; H 0.936 1.049 -2.509; O 0.192 -2.871 3.540; H 0.724 -2.809 2.721; H -0.702 -3.040 3.168; O 0.904 6.324 1.832; H 1.379 5.873 2.565; H 0.525 5.592 1.296; O -0.066 2.490 -2.918; H 0.394 3.357 -2.906; H -0.427 2.439 -2.002; O 3.921 0.456 -1.521; H 4.008 0.191 -0.566; H 4.211 1.380 -1.550; O 4.956 1.695 2.779; H 5.430 2.416 2.338; H 4.010 1.984 2.793"}], "run_times": ["a search by a learned potential (OrbMol-v2, with a cheap continuum), with single points and forces by B3LYP-D4 in C-PCM water in PySCF, 2 runs (25 to 31 atoms): 466 to 1,311 s each on 16 vCPUs (AMD EPYC, Intel Xeon).", "relaxation of the likeliest forms by B3LYP-D4 in C-PCM water, in PySCF (25 atoms): 789 s on 8 vCPUs (AMD EPYC).", "a search by a learned potential (OrbMol-v2, with a cheap continuum), with single points by B3LYP-D4 in C-PCM water in PySCF, 2 runs (3 to 9 atoms): 18 to 68 s each on 8 vCPUs (AMD EPYC).", "relaxation of the likeliest forms by B3LYP-D4 in C-PCM water, in PySCF, 2 runs (3 to 9 atoms): 17 to 71 s each on 4 vCPUs (AMD EPYC).", "vibrations by B3LYP-D4 in C-PCM water, in PySCF, 2 runs (3 to 9 atoms): 5 to 139 s each on 4 vCPUs (AMD EPYC).", "def2-TZVPD single points in PySCF, in four functionals in SMD water, and in ωB97M-V also in C-PCM and a vacuum, 6 runs (3 to 19 atoms): 11 to 777 s each on 4 vCPUs (AMD EPYC).", "def2-TZVPD single points in PySCF, in four functionals in SMD water, and in ωB97M-V also in C-PCM and a vacuum, 5 runs (19 to 31 atoms): 552 to 2,941 s each on 8 vCPUs (AMD EPYC, Intel Xeon).", "vibrations by B3LYP-D4 in C-PCM water, in PySCF, 6 runs (13 to 25 atoms): 142 to 1,319 s each on 16 vCPUs (AMD EPYC, Intel Xeon).", "a search for forms with more bound waters by a learned potential (OrbMol-v2, with a cheap continuum), with single points by B3LYP-D4 in C-PCM water in PySCF, 2 runs (25 to 28 atoms): 103 to 116 s each on 8 vCPUs (Intel Xeon).", "a search of outer waters by a learned potential (OrbMol-v2, with a cheap continuum), 8 runs (45 to 61 atoms): 629 to 1,256 s each on 32 vCPUs (AMD EPYC, Intel Xeon).", "relaxation with outer waters by B3LYP-D4 in C-PCM water, in PySCF, 6 runs (45 to 58 atoms): 669 to 1,606 s each on 16 vCPUs (AMD EPYC, Intel Xeon).", "def2-TZVPD single points in PySCF, in three functionals in SMD water, 5 runs (52 to 61 atoms): 706 to 1,254 s each on 32 vCPUs (AMD EPYC).", "vibrations with outer waters by B3LYP-D4 in C-PCM water, in PySCF, 8 runs (45 to 58 atoms): 1,426 to 4,059 s each on 32 vCPUs (AMD EPYC).", "def2-TZVPD single points in PySCF, in three functionals in SMD water, 3 runs (45 atoms): 601 to 664 s each on 16 vCPUs (AMD EPYC).", "relaxation of the likeliest forms by B3LYP-D4 in C-PCM water, in PySCF (31 atoms): 1,462 s on 16 vCPUs (Intel Xeon).", "relaxation with outer waters by B3LYP-D4 in C-PCM water, in PySCF, 2 runs (58 to 61 atoms): 1,066 to 2,255 s each on 32 vCPUs (AMD EPYC)."]}